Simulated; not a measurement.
{"formula": "YSeS", "space_group": "Immm", "property": "band gap", "method": {"name": "HSE06, without phonons or spin–orbit coupling, but for the values that name the coupling", "program": "dft", "known_error": "In our tests on 150 semiconductors to which it gave 1 to 4 eV, HSE06 missed the measured gap by 0.3 eV on average, and was up to about 1 eV too narrow in ionic ones."}, "notes": ["HSE06's band edges were sought on its k-mesh, at points where the ground state's bands lie at or near their edges, and where its own levels pointed to a narrower gap. So a place that symmetry doesn't fix is usually taken from those bands, and is only rough.", "Coordinates of k are in the reciprocal axes of the conventional cell."], "structure": {"cell": {"a": 4.036, "b": 5.431, "c": 13.13}, "sites": [["Y", "4i", 0, 0, 0.3449], ["Se", "4g", 0, 0.2801, 0], ["S", "4j", 0.5, 0, 0.2116]], "relaxed_in": "r²SCAN", "starting_structure": "a calculated one from the Alexandria database"}, "values": {"band_gap_eV": 1.25, "gap_type": "indirect", "valence_top_at": "zone-boundary point k = (0, 0, 1)", "conduction_bottom_at": "near k = (0, 0.5, 0)", "least_direct_gap_eV": 1.64, "least_direct_gap_at": "near k = (0, 0.5, 0)", "band_gap_with_spin_orbit_eV": 1.22}, "ground_state": {"method": "r²SCAN", "program": "dft", "energy_above_hull_meV_per_atom": 16, "band_gap_eV": 0.71, "magnetic_order": "none"}, "notes_on_the_results": {"notes": ["The gap with spin–orbit coupling is HSE06's, less the 0.03 eV that the coupling takes from the gap in r²SCAN on this structure.", "The remaining notes are on the crystal's structure and ground state.", "An estimate puts this formula's other structure higher. It rests on a stored DFT result in the DFT code's r²SCAN+rVV10, shifted by a fit to the scale of the DFT code's r²SCAN. Only the shift depends on a structure that a learned potential relaxed."]}, "run_times": {"this_property": ["HSE06 single point with band energies (6 atoms, 135 k-points, bands at 7 k-points): 24 s on 16 vCPUs (AMD EPYC).", "r²SCAN+SOC single point with band energies (6 atoms, 135 k-points, with a search for the band edges over many further k-points): 9 s on 16 vCPUs (AMD EPYC).", "Together these used 8.8 vCPU-minutes.", "Of these, the runs added for a study of the band edges with spin–orbit coupling (methods run: r²SCAN+SOC) used 2.4 vCPU-minutes.", "A calculation may also rest on runs that weren't added for it."]}}